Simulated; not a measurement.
{"formula": "Nb9VO25", "space_group": "I-4", "property": "Raman spectrum", "method": {"name": "harmonic modes at Γ, from force constants, Born charges and Raman tensors by perturbation theory in r²SCAN, with Placzek's formula for a powder's areas at 532 nm and 300 K, off resonance", "program": "The DFT code, with our own scripts for the modes, their symmetries and their areas", "known_error": "In our tests on 40 insulators, half of 110 measured Raman lines were met within 1.4%, and nine in ten within 7%; none of those crystals had an imaginary mode at Γ."}, "notes": ["Strongest means of largest area. Widths aren't calculated, and a narrow line may stand taller.", "A mode whose frequency is imaginary or zero has no Raman strength.", "Only a few kinds of bond are examined in naming a mode's motion, so it may also stretch others.", "Polar modes are given at their transverse frequencies, with only the Raman area that is scattered within about 15 cm⁻¹ of those. Their longitudinal and oblique waves scatter at other frequencies, and are left out of the lines, the total and the shares.", "A negative frequency is an imaginary one.", "Stability away from Γ wasn't calculated.", "The remaining notes are on the crystal's structure and ground state.", "In our tests on thirteen oxides of pentavalent V, the gap in r²SCAN was from 13% narrower than the measured one to 30% wider, and more often wider."], "caution": "Some of these results are doubtful; see the notes after them.", "values": {"lines_allowed_by_symmetry": 76, "strongest_line_cm-1": null, "strongest_line_percent_of_area": null, "strongest_line_efficiency_1e-9_per_cm_per_sr": null, "total_efficiency_1e-9_per_cm_per_sr": null, "lines": [{"frequency_cm-1": -137, "symmetry": "B", "area_percent_of_strongest": null, "kinetic_energy_and_motion": "Nb 80%, O 20%; stretches Nb–O"}, {"frequency_cm-1": 69, "symmetry": "E", "area_percent_of_strongest": null, "kinetic_energy_and_motion": "Nb 87%"}, {"frequency_cm-1": 69, "symmetry": "A", "area_percent_of_strongest": null, "kinetic_energy_and_motion": "Nb 86%"}, {"frequency_cm-1": 81, "symmetry": "E", "area_percent_of_strongest": null, "kinetic_energy_and_motion": "Nb 78%, O 19%"}, {"frequency_cm-1": 84, "symmetry": "B", "area_percent_of_strongest": null, "kinetic_energy_and_motion": "Nb 51%, O 46%"}, {"frequency_cm-1": 92, "symmetry": "B", "area_percent_of_strongest": null, "kinetic_energy_and_motion": "Nb 77%, O 16%"}, {"frequency_cm-1": 104, "symmetry": "A", "area_percent_of_strongest": null, "kinetic_energy_and_motion": "Nb 54%, O 46%"}, {"frequency_cm-1": 108, "symmetry": "A", "area_percent_of_strongest": null, "kinetic_energy_and_motion": "O 68%, Nb 32%"}, {"frequency_cm-1": 116, "symmetry": "E", "area_percent_of_strongest": null, "kinetic_energy_and_motion": "Nb 61%, O 38%"}, {"frequency_cm-1": 119, "symmetry": "A", "area_percent_of_strongest": null, "kinetic_energy_and_motion": "Nb 87%"}, {"frequency_cm-1": 120, "symmetry": "E", "area_percent_of_strongest": null, "kinetic_energy_and_motion": "Nb 52%, O 48%"}, {"frequency_cm-1": 124, "symmetry": "B", "area_percent_of_strongest": null, "kinetic_energy_and_motion": "O 40%, Nb 31%, V 28%"}, {"frequency_cm-1": 148, "symmetry": "B", "area_percent_of_strongest": null, "kinetic_energy_and_motion": "Nb 56%, O 42%"}, {"frequency_cm-1": 156, "symmetry": "E", "area_percent_of_strongest": null, "kinetic_energy_and_motion": "O 83%, Nb 16%"}, {"frequency_cm-1": 158, "symmetry": "A", "area_percent_of_strongest": null, "kinetic_energy_and_motion": "O 54%, Nb 46%"}, {"frequency_cm-1": 172, "symmetry": "A", "area_percent_of_strongest": null, "kinetic_energy_and_motion": "O 81%, Nb 19%"}, {"frequency_cm-1": 176, "symmetry": "B", "area_percent_of_strongest": null, "kinetic_energy_and_motion": "Nb 71%, O 29%"}, {"frequency_cm-1": 178, "symmetry": "E", "area_percent_of_strongest": null, "kinetic_energy_and_motion": "O 64%, Nb 21%"}, {"frequency_cm-1": 179, "symmetry": "B", "area_percent_of_strongest": null, "kinetic_energy_and_motion": "O 74%, Nb 26%"}, {"frequency_cm-1": 195, "symmetry": "E", "area_percent_of_strongest": null, "kinetic_energy_and_motion": "O 60%, Nb 34%"}, {"frequency_cm-1": 208, "symmetry": "E", "area_percent_of_strongest": null, "kinetic_energy_and_motion": "O 88%"}, {"frequency_cm-1": 209, "symmetry": "B", "area_percent_of_strongest": null, "kinetic_energy_and_motion": "O 79%"}, {"frequency_cm-1": 222, "symmetry": "A", "area_percent_of_strongest": null, "kinetic_energy_and_motion": "Nb 64%, O 36%"}, {"frequency_cm-1": 228, "symmetry": "B", "area_percent_of_strongest": null, "kinetic_energy_and_motion": "O 85%"}, {"frequency_cm-1": 230, "symmetry": "A", "area_percent_of_strongest": null, "kinetic_energy_and_motion": "O 90%"}, {"frequency_cm-1": 230, "symmetry": "E", "area_percent_of_strongest": null, "kinetic_energy_and_motion": "O 67%, Nb 32%"}, {"frequency_cm-1": 247, "symmetry": "B", "area_percent_of_strongest": null, "kinetic_energy_and_motion": "O 90%"}, {"frequency_cm-1": 248, "symmetry": "A", "area_percent_of_strongest": null, "kinetic_energy_and_motion": "O 93%"}, {"frequency_cm-1": 249, "symmetry": "E", "area_percent_of_strongest": null, "kinetic_energy_and_motion": "O 82%"}, {"frequency_cm-1": 258, "symmetry": "B", "area_percent_of_strongest": null, "kinetic_energy_and_motion": "O 61%, Nb 39%"}, {"frequency_cm-1": 258, "symmetry": "B", "area_percent_of_strongest": null, "kinetic_energy_and_motion": "O 97%"}, {"frequency_cm-1": 260, "symmetry": "E", "area_percent_of_strongest": null, "kinetic_energy_and_motion": "O 92%"}, {"frequency_cm-1": 267, "symmetry": "A", "area_percent_of_strongest": null, "kinetic_energy_and_motion": "O 92%"}, {"frequency_cm-1": 268, "symmetry": "E", "area_percent_of_strongest": null, "kinetic_energy_and_motion": "O 86%"}, {"frequency_cm-1": 268, "symmetry": "A", "area_percent_of_strongest": null, "kinetic_energy_and_motion": "O 93%"}, {"frequency_cm-1": 277, "symmetry": "E", "area_percent_of_strongest": null, "kinetic_energy_and_motion": "O 69%, Nb 30%"}, {"frequency_cm-1": 278, "symmetry": "B", "area_percent_of_strongest": null, "kinetic_energy_and_motion": "Nb 52%, O 48%"}, {"frequency_cm-1": 282, "symmetry": "A", "area_percent_of_strongest": null, "kinetic_energy_and_motion": "O 50%, Nb 50%"}, {"frequency_cm-1": 288, "symmetry": "A", "area_percent_of_strongest": null, "kinetic_energy_and_motion": "O 79%, Nb 21%"}, {"frequency_cm-1": 289, "symmetry": "E", "area_percent_of_strongest": null, "kinetic_energy_and_motion": "O 65%, Nb 31%"}, {"frequency_cm-1": 303, "symmetry": "E", "area_percent_of_strongest": null, "kinetic_energy_and_motion": "O 81%, Nb 15%"}, {"frequency_cm-1": 309, "symmetry": "B", "area_percent_of_strongest": null, "kinetic_energy_and_motion": "O 86%"}, {"frequency_cm-1": 318, "symmetry": "A", "area_percent_of_strongest": null, "kinetic_energy_and_motion": "O 97%"}, {"frequency_cm-1": 323, "symmetry": "E", "area_percent_of_strongest": null, "kinetic_energy_and_motion": "O 59%, Nb 40%"}, {"frequency_cm-1": 338, "symmetry": "E", "area_percent_of_strongest": null, "kinetic_energy_and_motion": "O 86%"}, {"frequency_cm-1": 349, "symmetry": "A", "area_percent_of_strongest": null, "kinetic_energy_and_motion": "O 82%, Nb 18%"}, {"frequency_cm-1": 358, "symmetry": "B", "area_percent_of_strongest": null, "kinetic_energy_and_motion": "O 84%, Nb 16%"}, {"frequency_cm-1": 381, "symmetry": "B", "area_percent_of_strongest": null, "kinetic_energy_and_motion": "O 92%"}, {"frequency_cm-1": 402, "symmetry": "E", "area_percent_of_strongest": null, "kinetic_energy_and_motion": "O 86%"}, {"frequency_cm-1": 410, "symmetry": "B", "area_percent_of_strongest": null, "kinetic_energy_and_motion": "O 69%, Nb 28%"}, {"frequency_cm-1": 414, "symmetry": "A", "area_percent_of_strongest": null, "kinetic_energy_and_motion": "O 91%"}, {"frequency_cm-1": 433, "symmetry": "B", "area_percent_of_strongest": null, "kinetic_energy_and_motion": "O 90%"}, {"frequency_cm-1": 445, "symmetry": "E", "area_percent_of_strongest": null, "kinetic_energy_and_motion": "O 93%; stretches Nb–O"}, {"frequency_cm-1": 456, "symmetry": "B", "area_percent_of_strongest": null, "kinetic_energy_and_motion": "O 100%; stretches Nb–O"}, {"frequency_cm-1": 457, "symmetry": "A", "area_percent_of_strongest": null, "kinetic_energy_and_motion": "O 84%, Nb 16%; stretches Nb–O"}, {"frequency_cm-1": 459, "symmetry": "E", "area_percent_of_strongest": null, "kinetic_energy_and_motion": "O 92%; stretches Nb–O"}, {"frequency_cm-1": 470, "symmetry": "A", "area_percent_of_strongest": null, "kinetic_energy_and_motion": "O 80%, Nb 20%"}, {"frequency_cm-1": 471, "symmetry": "B", "area_percent_of_strongest": null, "kinetic_energy_and_motion": "O 95%; stretches Nb–O"}, {"frequency_cm-1": 480, "symmetry": "E", "area_percent_of_strongest": null, "kinetic_energy_and_motion": "O 62%, Nb 34%"}, {"frequency_cm-1": 484, "symmetry": "B", "area_percent_of_strongest": null, "kinetic_energy_and_motion": "O 88%"}, {"frequency_cm-1": 484, "symmetry": "A", "area_percent_of_strongest": null, "kinetic_energy_and_motion": "O 82%, Nb 18%; stretches Nb–O"}, {"frequency_cm-1": 595, "symmetry": "B", "area_percent_of_strongest": null, "kinetic_energy_and_motion": "O 98%; stretches Nb–O"}, {"frequency_cm-1": 596, "symmetry": "A", "area_percent_of_strongest": null, "kinetic_energy_and_motion": "O 99%; stretches Nb–O"}, {"frequency_cm-1": 605, "symmetry": "E", "area_percent_of_strongest": null, "kinetic_energy_and_motion": "O 99%; stretches Nb–O"}, {"frequency_cm-1": 637, "symmetry": "E", "area_percent_of_strongest": null, "kinetic_energy_and_motion": "O 83%; stretches Nb–O"}, {"frequency_cm-1": 645, "symmetry": "A", "area_percent_of_strongest": null, "kinetic_energy_and_motion": "O 88%; stretches Nb–O"}, {"frequency_cm-1": 656, "symmetry": "B", "area_percent_of_strongest": null, "kinetic_energy_and_motion": "O 80%; stretches Nb–O"}, {"frequency_cm-1": 713, "symmetry": "B", "area_percent_of_strongest": null, "kinetic_energy_and_motion": "O 78%, V 18%; stretches Nb–O"}, {"frequency_cm-1": 722, "symmetry": "E", "area_percent_of_strongest": null, "kinetic_energy_and_motion": "O 81%; stretches Nb–O"}, {"frequency_cm-1": 839, "symmetry": "E", "area_percent_of_strongest": null, "kinetic_energy_and_motion": "O 83%; stretches Nb–O"}, {"frequency_cm-1": 879, "symmetry": "B", "area_percent_of_strongest": null, "kinetic_energy_and_motion": "O 91%; stretches Nb–O"}, {"frequency_cm-1": 905, "symmetry": "A", "area_percent_of_strongest": null, "kinetic_energy_and_motion": "O 96%; stretches Nb–O"}, {"frequency_cm-1": 933, "symmetry": "A", "area_percent_of_strongest": null, "kinetic_energy_and_motion": "O 98%; stretches Nb–O"}, {"frequency_cm-1": 990, "symmetry": "B", "area_percent_of_strongest": null, "kinetic_energy_and_motion": "O 90%; stretches Nb–O"}, {"frequency_cm-1": 995, "symmetry": "A", "area_percent_of_strongest": null, "kinetic_energy_and_motion": "O 93%; stretches Nb–O"}, {"frequency_cm-1": 1001, "symmetry": "E", "area_percent_of_strongest": null, "kinetic_energy_and_motion": "O 90%; stretches Nb–O"}], "optical_modes_by_where_symmetry_allows_them": {"Raman": "24A", "Raman and infrared": "26B + 26E"}, "mean_electronic_permittivity": 5.3}, "structure": {"cell": {"a": 15.79, "c": 3.818}, "sites": [["Nb", "2a", 0, 0, 0], ["Nb", "8g", 0.106, 0.2183, 0.0002], ["Nb", "8g", 0.1161, 0.6752, 0.992], ["V", "2c", 0, 0.5, 0.25], ["O", "2b", 0, 0, 0.5], ["O", "8g", 0.012, 0.7204, 0.9924], ["O", "8g", 0.0515, 0.116, 0.0013], ["O", "8g", 0.055, 0.4271, 0.4894], ["O", "8g", 0.112, 0.2513, 0.4979], ["O", "8g", 0.1473, 0.6584, 0.5012], ["O", "8g", 0.1764, 0.783, 0.0076]], "relaxed_in": "r²SCAN", "starting_structure": "a calculated one from the Materials Project"}, "ground_state": {"method": "r²SCAN", "program": "dft", "energy_above_hull_meV_per_atom": 0, "magnetic_order": "none"}, "notes_on_the_results": {"notes": ["By the unsettled areas, the line of largest area above 50 cm⁻¹, at 645 cm⁻¹ and of symmetry A, has an efficiency of 1094 × 10⁻⁹ per cm and steradian, and 19% of the area of all the transverse lines above 50 cm⁻¹. Together, they have 5776 × 10⁻⁹ per cm and steradian.", "No strongest line or area counts as a value, since the structure is unstable as calculated.", "In the vibration at 645 cm⁻¹, with the largest move of an atom taken as 0.1 Å, the first-order changes of length include −0.10 to +0.11 Å for Nb–O (1.79 to 2.10 Å long, and changing most at 1.95).", "For the three strongest lines by the unsettled areas, the sites with at least 15% of the kinetic energy are: O7 (53%) and O2 (29%) in the A line at 645 cm⁻¹; O6 (54%) and O5 (40%) in the E line at 605 cm⁻¹; Nb2 (33%), Nb3 (24%) and O1 (18%) in the E line at 116 cm⁻¹. An element's sites are numbered in the structure's order.", "With a least direct gap of only 2.75 eV in r²SCAN, the Raman strengths are rough, and in our test a gap of 1.2 eV gave ZnO the wrong strongest line. They grow fast as a gap narrows, so any error in the gap shows in them, and a laser of 2.33 eV that is near the real gap, or above it, gives other strengths, by resonance.", "An imaginary frequency means that in r²SCAN the crystal would distort along that vibration. Moving the atoms along the vibration at 137i cm⁻¹ would lower the space group to C2."]}, "run_times": {"this_property": ["r²SCAN DFPT Γ-point phonons, permittivity and Born charges with their ground state (35 atoms, 40 k-points, further k-points of its own for the field's response): 2.5 min on 16 vCPUs (AMD EPYC).", "r²SCAN DFPT Raman tensors and χ⁽²⁾ with their ground state (35 atoms, 24 k-points, 81-point k-mesh for the density and further k-points of its own for the field's response): 5.0 min on 16 vCPUs (AMD EPYC).", "Together these used 2.0 vCPU-hours."]}}